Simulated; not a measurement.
{"formula": "LiCeCu2P2", "space_group": "P-3m1", "property": "relaxed structure and formation energy", "method": {"name": "r²SCAN", "program": "dft", "known_error": "On compounds other than oxides and halides in our tests, it missed measured formation enthalpies by 0.06 eV per atom and volumes by 1.6% on average."}, "notes": ["A learned potential took the relaxation's first steps, and DFT finished it. No distortion of lower symmetry was looked for, except any that an order of spins or orbitals brings, so the crystal may be unstable against one.", "The hull is built from a list of measured and predicted phases of these elements, in the same method. Most of those were relaxed by a learned potential and then loosely by DFT, which in a few left the potential's cell as it was.", "In our tests the cohesive energies of 22 transition metals missed by 0.4 eV per atom on average, and a compound carries its elements' errors in proportion.", "The formation energy is relative to bcc Li, fcc Ce, fcc Cu and black P (measured enthalpies usually start from red P or else from white P, which lies higher).", "Our list of phases has no other structure of this formula, so none was compared.", "r²SCAN leaves the 4f electron of trivalent Ce at the Fermi level, which can make an insulator a metal. A partly filled 4f shell has several states in r²SCAN, and a calculation can end in one that is up to 0.1 eV per atom above the lowest.", "r²SCAN can give a metal moments that are too large, or that the real one lacks, and can choose the wrong order.", "The moment on Ce is the spin alone, without the orbital moment, which opposes the spin and is usually larger."], "caution": "Some of these results are doubtful; see the notes after them.", "values": {"formation_energy_eV_per_atom": -0.901, "energy_above_hull_meV_per_atom": 0, "cohesive_energy_eV_per_atom": 4.25, "band_gap_eV": 0.0, "states_at_fermi_level_per_eV_per_atom": 0.26, "unenhanced_sommerfeld_coefficient_mJ_per_K2_per_mol_of_atoms": 0.6, "density_g_per_cm3": 5.89, "volume_Å3_per_atom": 15.8, "magnetic_order": "ferromagnetic", "kind_of_order_is_decided_in_this_method": false, "net_moment_μB_per_formula_unit": 0.97, "dimensions_of_bonding": 3, "is_polar": false, "nearest_neighbours_Å": {"Cu–P": 2.37, "Li–Cu": 2.55, "Ce–P": 2.97}, "neighbours": {"Li": "6 Cu at 2.55 Å and 6 P at 2.78 Å", "Ce": "6 P at 2.97 Å and 6 Cu at 3.28 Å [CeP₆ octahedron, angles 85 to 95°]", "Cu": "4 P (3 at 2.37 and 1 at 2.61 Å), 3 Li at 2.55 Å, 3 Cu at 3.15 Å and 3 Ce at 3.28 Å [CuP₄ tetrahedron, uneven bonds, angles 101 to 116°]", "P": "4 Cu (3 at 2.37 and 1 at 2.61 Å), 3 Li at 2.78 Å and 3 Ce at 2.97 Å"}, "shortest_distances_of_other_pairs_Å": {"Li–Ce": 3.39}, "lowest_mixture_of_other_formulas": [{"formula": "CeCu2P2", "space_group": "Pnma", "share_of_atoms": 0.417, "formation_energy_eV_per_atom": -0.874, "structure_is_from": "our own calculations"}, {"formula": "Li2CuP", "space_group": "P6_3/mmc", "share_of_atoms": 0.333, "formation_energy_eV_per_atom": -0.636, "structure_is_from": "the Materials Project"}, {"formula": "CeP", "space_group": "Fm-3m", "share_of_atoms": 0.167, "formation_energy_eV_per_atom": -1.767, "structure_is_from": "the Materials Project"}, {"formula": "Cu", "share_of_atoms": 0.083}], "energy_above_that_mixture_meV_per_atom": -30}, "structure": {"cell": {"a": 4.017, "c": 6.787}, "sites": [["Li", "1a", 0, 0, 0], ["Ce", "1b", 0, 0, 0.5], ["Cu", "2d", "1/3", "2/3", 0.1575], ["P", "2d", "1/3", "2/3", 0.773]], "relaxed_in": "r²SCAN", "before_relaxation": {"source": "a calculated one from the Materials Project", "space_group": "P-3m1", "cell": {"a": 4.014, "c": 6.739}, "sites": [["Li", "1a", 0, 0, 0], ["Ce", "1b", 0, 0, 0.5], ["Cu", "2d", "1/3", "2/3", 0.1606], ["P", "2d", "1/3", "2/3", 0.7688]]}}, "notes_on_the_results": {"notes": ["The states at the Fermi level are averaged over about 0.1 eV. Its bands overlap so little that this average may be what gives it most of them, so they and the Sommerfeld coefficient are only rough.", "The relaxed crystal is itself among the listed phases, one from the Materials Project, and the Materials Project or the COD lists a sample in its space group.", "The magnetic order is undecided, since the lowest states are too close to rank with confidence.", "It has no gap, as the valence and conduction bands overlap, by at least 0.20 eV."]}, "run_times": {"relaxation_and_ground_state": ["r²SCAN single point, 8 runs: from 22 s (6 atoms, 576 k-points, light settings) to 3.0 min (12 atoms, 288 k-points, spin-polarised, light settings) on 4 vCPUs, summing to 10 min.", "r²SCAN single point (24 atoms, 144 k-points, spin-polarised, light settings): 25 s on one H100 GPU.", "r²SCAN single point, 4 runs (spin-polarised): from 34 s (12 atoms, 576 k-points) to 2.7 min (24 atoms, 288 k-points) on 16 vCPUs (AMD EPYC), summing to 5.5 min.", "r²SCAN relaxation, 2 runs (6 atoms, spin-polarised): 2.3 min (450 k-points, 5 steps) and 3.7 min (1,152 k-points, 6 steps) on 4 vCPUs.", "r²SCAN relaxation (24 atoms, 288 k-points, spin-polarised, 6 steps): 1.9 min on one H100 GPU.", "r²SCAN single point with band energies, 2 runs (6 atoms, 1,152 k-points, spin-polarised): 2.1 min (bands at 53 k-points) and 2.8 min (bands at 274 k-points) on 4 vCPUs (Intel Xeon).", "r²SCAN single point with band energies (6 atoms, 1,152 k-points, bands at 916 k-points, spin-polarised): 30 s on 16 vCPUs (AMD EPYC).", "Together these used 3.0 vCPU-hours and 2.3 min of an H100."]}}